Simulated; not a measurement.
{"formula": "SnBiAs2", "space_group": "R-3m", "property": "optical response and colour of a metal", "method": {"name": "r²SCAN+rVV10", "program": "dft", "known_error": "In our tests on 21 metals, its reflectance near 633 nm missed the measured one by 4 percentage points in the median, but by 19 to 28 in copper, TiN and AuAl₂, and in an earlier test by 38 in VN."}, "notes": ["The spectrum is that of independent particles, without local fields or spin–orbit coupling. The free electrons' damping isn't calculated, but taken as 0.1 eV. The transitions between bands are smeared by 0.1 eV, and their lifetimes, which would smooth peaks and dips, are left out.", "A reflectance is a flat surface's at normal incidence, and the colour is that of its mirror reflection in daylight. They and ε are means over polarisations. The film is free-standing and has that mean ε, and the sunlight is AM1.5G. The sphere is far smaller than the wavelength, and a value for a range is a mean over photon energy.", "The lowest plasmon is taken as the first energy at which ε₁ rises through zero with an ε₂ under 2, or under 5 if that zero is sharp. The strongest peak of energy loss can lie far higher. Over 8 eV ε₁ often grazes zero, so the plasmon can be many eV wide, and another zero could have counted. Its energy hasn't been tested against measurement."], "values": {"unscreened_plasma_energy_of_free_electrons_eV": 7.55, "least_unscreened_plasma_energy_over_polarisations_eV": 7.35, "polarisation_of_plasmon_and_onset": "none, as they are those of the mean ε", "lowest_plasmon_eV": 16.39, "interband_onset_eV": null, "reflectance_percent": {"450 nm": 87, "550 nm": 85, "633 nm": 84, "650 nm": 83}, "permittivity_at_633_nm": {"ε1": -44, "ε2": 38}, "interband_ε2": {"0.5 eV": 15, "0.75 eV": 86, "1 eV": 61, "1.25 eV": 95, "1.5 eV": 74, "2 eV": 34, "3 eV": 6.6, "5 eV": 1.4}, "plasmonic_quality_−ε1/ε2_at_633_nm": 1.2, "colour_CIELAB": {"L*": 94, "a*": 0, "b*": -1, "C*": 1}, "sunlight_absorbed_by_an_opaque_piece_percent": 18, "daylight_through_a_10_nm_film_percent": 9, "width_of_hyperbolic_range_eV": 0.0, "absorption_of_a_small_sphere_in_water_um2_per_um3": {"400 to 700 nm": 4.3, "700 to 1350 nm": 1.6}, "mean_interband_ε2_from_800_to_2500_nm": 73}, "structure": {"cell": {"a": 4.123, "c": 20.323}, "sites": [["Sn", "3a", 0, 0, 0], ["Bi", "3b", 0, 0, 0.5], ["As", "6c", 0, 0, 0.2545]], "relaxed_in": "r²SCAN+rVV10", "starting_structure": "a calculated one from the Alexandria database"}, "ground_state": {"method": "r²SCAN+rVV10", "program": "dft", "energy_above_hull_meV_per_atom": 41, "magnetic_order": "none"}, "notes_on_the_results": {"notes": ["The free electrons' plasma energy is 7.55 eV (7.4 across c and 7.9 along c). The mean ε₁ first rises through zero at 1.10 eV, but with an ε₂ of 69 that is too damped to count as a plasmon. The lowest zero that is sharp, or has little loss, is the plasmon at 16.39 eV.", "Up to 8 eV, the mean ε₂ of the transitions between bands has local peaks of 95 at 0.8 eV, 99 at 1.3 eV and 6.6 at 6.8 eV. It is already over 1 at 0.3 eV, the lowest energy that is looked at, so no onset is given. A clear window, in which it stays under 1 just above the plasmon, is looked for only where the plasmon lies under 5 eV.", "The absorption of a small sphere of it in water has no strong, clear peak between 0.5 and 5 eV, but rises to 375 μm² per μm³ by 5 eV. The sphere's plasmon needs ε₁ near −3.5 and a small ε₂.", "From 6.04 eV to 6.14 eV, ε₁ is negative for one polarisation and positive for another, and that is the widest of several such stretches. But to count as hyperbolic it has to be larger in size than ε₂ in both, and no such range is 0.05 eV wide. Within that stretch it comes nearest at 6.08 eV, where ε is −0.18 + 3.7i across c and 0.07 + 3.4i along c.", "The remaining notes are on the crystal's structure and ground state.", "Spin–orbit coupling takes the ground state's density of states at the Fermi level from 0.43 to 0.53 per eV per atom."]}, "run_times": {"this_property": ["r²SCAN+rVV10 single point with independent-particle optics (4 atoms, 784 k-points, 59 bands, k·p interpolation between the k-points): 44 s on 4 vCPUs (AMD EPYC)."]}}